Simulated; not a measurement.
{"material": "amorphous SiO₂/largely crystalline HfO₂ with an oxide layer of 50% Tm and 50% Y", "family": "dipole layers between amorphous silica and largely crystalline hafnia", "design": {"dopant": "Y", "codopant": "Tm", "share": 50}, "added_cations_1e14_per_cm2": {"Tm": 3.63, "Y": 3.63}, "method": "Learned potentials made this structure. NEP89 quenched the two films, and PET-MAD relaxed them, and then, with every mass set to 25 u, melted the middle of the stack at 5000 K, held it at 3200 K for 4.5 ps, cooled it to 1400 K in 9 ps and then to 100 K, and relaxed it. r²SCAN in our DFT code at 500 eV (PAW, Γ point, dipole correction) then relaxed it for up to 12 steps, towards 0.12 eV/Å. Atoms tagged 0 stayed where the potentials put them, and those tagged 2 moved as one body. The undoped stacks' and crystalline oxides' values were calculated beforehand in our DFT code, with the same PAW files. A threshold shift is the vacuum step of a blank, which is the same stack with a layer of HfO₂, less this stack's. The learned potential is poor for open 4f shells, so it melted Lu in place of Tm, and only the DFT relaxation tells the two apart. There Tm is trivalent, with its 4f electrons held in the core, so their levels are left out of the gap.", "check_against_measurements": "This method missed its check: for six elements, differences between mean shifts were 0.32 V off, where 0.25 was allowed and predicting no change gives 0.44. That supports a large change's direction, and not its size. The other quantities are unchecked. No measured shift was compared for Tm. Measured with Y alone, in other stacks: −0.14 V for 0.1 nm of its oxide, and −0.22 V for 0.7 nm (Zheng et al., IEEE Transactions on Electron Devices, 2022).", "limits": "There is no silicon channel, gate metal or fixed charge, and the layer was put at the interface by hand. The potentials have no explicit long-range electrostatics. PET-MAD's energies favour large dipoles more than r²SCAN's do, so it probably exaggerates differences between layers. The slab's free faces can set its gap. The melt's height is fixed by an assumed volume for each oxide, which the added thickness mostly repeats.", "note": "This is one small glass. Its step scatters from glass to glass by 0.6 to 1.2 V, depending on the layer, so only the mean of many is a prediction. A state's shares are as our DFT code divides it among the atoms, and another division would give other shares.", "caution": "Some of these results are doubtful; see the notes after them.", "zero_of_the_shifts": "The blank only adds HfO₂ to HfO₂, which should shift nothing, yet its vacuum step lies 0.26 ± 0.05 V from that of the stack with no layer, for an unknown cause. So the zero of these shifts is unsure by about that much, and those from the blank were mostly more negative than the measured ones.", "threshold_shift_of_all_cells_V": {"mean": -0.305, "standard_error": 0.077, "cells": 127, "mean_from_the_stack_with_no_layer": -0.043}, "r2SCAN": {"vacuum_step_hafnia_less_silica_eV": -1.286, "slab_gap_eV": 4.323, "highest_filled_state_shares": {"O": 0.96, "Si": 0.01, "Hf": 0.01, "Tm": 0.01, "Y": 0.0}, "lowest_empty_state_shares": {"O": 0.4, "Si": 0.0, "Hf": 0.59, "Tm": 0.0, "Y": 0.0}, "threshold_shift_V": 0.552, "largest_force_left_eV_per_angstrom": 0.056, "dopants": {"Tm": {"effective_coordination_number": 5.29, "oxygen_bond_angstrom": 2.189, "share_of_its_oxygens_on_Si": 0.65, "share_of_its_oxygens_on_Hf": 0.45}, "Y": {"effective_coordination_number": 5.07, "oxygen_bond_angstrom": 2.263, "share_of_its_oxygens_on_Si": 0.7, "share_of_its_oxygens_on_Hf": 0.45}}, "Si_O_Si_bridges": 37, "oxygens_on_one_Si": 22, "O_O_bonds": 0}, "structure_from_the_learned_potentials": {"cell_angstrom": [10.5, 10.5, 29.0], "elements": "O O Si O O O O O O O Si O O O Si Si O O Si Si O O Si Si O O Si O Si Si O Si Si Si Si Si O Si Si O Si O Si O O O O O Si O O O O O O Si O O O O O O O Si O O Si O O O O O O Hf Hf Hf O O O Hf O O O O O Hf O O O Hf Hf Hf O O O Hf O O O O O Hf O O O O O O O Hf O O O O Hf O Hf O O Hf Hf O O O Hf O O O O O Hf O Hf Hf Hf Hf O Hf O O O Hf O Hf Tm Y O Y Y O O O O Tm Y O O O O O Tm Tm O O", "tags": "10100010110100101111011010000011100011111111101011110000100000100001011122112221211122111112122221211212212122121111121221112222222111121112222111111111111111111111", "positions_angstrom": [[7.513, 8.288, 12.47], [10.096, 2.97, 6.009], [0.916, 9.663, 11.113], [10.276, 7.886, 8.133], [8.275, 9.634, 7.489], [0.673, 5.413, 7.251], [8.354, 5.046, 10.278], [6.567, 9.819, 5.344], [1.176, 6.312, 9.669], [0.045, 0.521, 11.672], [7.968, 6.648, 6.358], [6.325, 7.33, 16.241], [10.433, 0.871, 7.554], [6.603, 4.826, 8.35], [4.105, 10.306, 14.697], [10.237, 1.318, 5.999], [2.109, 5.654, 12.028], [10.178, 1.423, 15.53], [9.071, 1.242, 11.75], [1.63, 5.091, 10.63], [8.426, 7.992, 5.502], [3.565, 2.041, 11.12], [6.051, 5.833, 16.806], [3.906, 7.888, 7.908], [4.457, 7.58, 12.108], [9.047, 0.356, 5.375], [1.273, 0.52, 8.385], [5.052, 3.951, 6.529], [8.095, 9.594, 5.876], [8.754, 8.41, 8.441], [6.071, 6.515, 10.346], [5.084, 7.789, 10.642], [3.153, 2.648, 9.669], [2.573, 0.771, 5.845], [4.541, 2.48, 6.98], [5.128, 10.182, 6.01], [0.338, 8.281, 11.701], [8.991, 0.697, 14.665], [7.456, 9.198, 11.14], [7.788, 0.278, 11.438], [6.728, 5.059, 9.959], [2.165, 0.698, 19.64], [10.101, 6.296, 15.374], [2.755, 4.204, 9.833], [8.778, 6.324, 14.404], [2.347, 10.496, 7.281], [6.105, 3.849, 10.784], [4.578, 6.407, 7.76], [9.426, 3.853, 10.026], [0.32, 4.123, 10.792], [5.97, 9.166, 10.561], [8.909, 2.46, 10.72], [7.896, 7.128, 7.927], [5.435, 1.147, 6.691], [3.135, 2.264, 6.184], [9.962, 4.317, 6.972], [7.61, 0.386, 15.376], [4.354, 2.448, 8.586], [2.32, 7.533, 7.67], [6.473, 6.124, 6.001], [8.878, 5.3, 6.248], [1.109, 0.936, 5.164], [3.996, 8.16, 9.499], [0.96, 6.769, 8.145], [9.624, 3.639, 8.418], [4.681, 8.892, 6.895], [5.628, 5.337, 7.152], [1.837, 1.832, 9.146], [3.78, 10.468, 5.086], [8.536, 8.754, 9.996], [0.085, 4.803, 15.811], [0.961, 9.894, 9.508], [5.951, 5.814, 21.904], [7.206, 2.312, 23.485], [0.842, 5.866, 19.761], [5.981, 2.431, 19.732], [8.674, 5.817, 22.09], [5.952, 2.313, 21.903], [5.914, 0.564, 23.86], [3.562, 4.423, 14.68], [5.912, 7.569, 23.86], [1.99, 3.874, 19.769], [5.092, 9.013, 14.602], [9.973, 3.912, 20.296], [0.659, 4.065, 23.852], [9.791, 7.565, 22.378], [4.381, 2.354, 18.398], [10.04, 7.714, 20.197], [10.231, 9.385, 18.164], [6.148, 9.141, 19.744], [0.949, 2.964, 16.098], [7.208, 9.311, 23.485], [10.126, 0.576, 20.299], [3.427, 2.316, 22.1], [5.955, 9.31, 21.902], [9.789, 4.065, 22.377], [0.66, 0.564, 23.852], [9.779, 7.409, 16.552], [8.676, 9.314, 22.092], [7.384, 7.366, 19.765], [7.504, 9.296, 18.236], [4.538, 7.568, 22.39], [2.846, 3.85, 16.567], [8.356, 7.563, 23.908], [3.101, 4.065, 23.912], [4.848, 7.539, 20.219], [5.913, 4.067, 23.86], [2.494, 9.997, 14.612], [8.354, 4.065, 23.904], [1.951, 9.314, 23.485], [1.914, 1.252, 16.909], [0.659, 7.565, 23.852], [9.761, 9.772, 14.356], [8.821, 1.647, 13.301], [6.204, 5.784, 19.833], [7.313, 4.166, 20.16], [0.719, 2.215, 19.781], [0.702, 5.809, 21.896], [10.388, 2.857, 17.998], [1.952, 5.813, 23.484], [7.208, 5.815, 23.485], [1.992, 7.678, 20.026], [4.858, 9.326, 18.2], [5.343, 0.53, 20.176], [9.79, 0.566, 22.379], [3.424, 9.317, 22.099], [3.1, 0.566, 23.914], [3.425, 5.816, 22.098], [0.699, 2.313, 21.898], [8.356, 0.564, 23.907], [4.54, 0.566, 22.391], [2.279, 9.265, 17.818], [8.988, 7.796, 18.404], [3.452, 0.532, 17.965], [0.943, 9.434, 19.748], [4.541, 4.067, 22.388], [7.46, 2.3, 18.479], [8.693, 3.927, 18.644], [4.751, 4.186, 20.169], [0.701, 9.31, 21.897], [8.672, 2.314, 22.091], [1.953, 2.314, 23.484], [3.099, 7.565, 23.913], [3.424, 4.232, 18.459], [2.346, 7.513, 12.931], [5.662, 7.03, 13.966], [9.72, 5.787, 18.595], [0.77, 9.828, 16.198], [5.551, 2.312, 12.094], [0.709, 7.156, 14.434], [4.725, 3.692, 13.365], [4.889, 5.86, 18.056], [7.253, 5.273, 17.756], [6.344, 9.594, 16.44], [2.34, 1.277, 12.869], [1.978, 3.007, 14.286], [2.214, 5.88, 18.262], [4.531, 0.405, 16.163], [2.327, 9.793, 11.851], [3.574, 6.384, 14.365], [9.457, 7.972, 13.285], [3.428, 7.615, 18.513], [5.464, 4.979, 15.59], [4.386, 0.861, 13.495]]}, "structure_after_r2SCAN": {"cell_angstrom": [10.5, 10.5, 29.0], "elements": "O O Si O O O O O O O Si O O O Si Si O O Si Si O O Si Si O O Si O Si Si O Si Si Si Si Si O Si Si O Si O Si O O O O O Si O O O O O O Si O O O O O O O Si O O Si O O O O O O Hf Hf Hf O O O Hf O O O O O Hf O O O Hf Hf Hf O O O Hf O O O O O Hf O O O O O O O Hf O O O O Hf O Hf O O Hf Hf O O O Hf O O O O O Hf O Hf Hf Hf Hf O Hf O O O Hf O Hf Tm Y O Y Y O O O O Tm Y O O O O O Tm Tm O O", "tags": "10100010110100101111011010000011100011111111101011110000100000100001011122112221211122111112122221211212212122121111121221112222222111121112222111111111111111111111", "positions_angstrom": [[7.649, 8.332, 12.505], [10.096, 2.97, 6.009], [1.046, 9.761, 11.111], [10.276, 7.886, 8.133], [8.275, 9.634, 7.489], [0.673, 5.413, 7.251], [8.396, 5.112, 10.242], [6.567, 9.819, 5.344], [1.144, 6.344, 9.675], [0.219, 0.661, 11.599], [7.968, 6.648, 6.358], [6.738, 7.714, 16.178], [10.433, 0.871, 7.554], [6.603, 4.826, 8.35], [4.399, 10.552, 14.649], [10.237, 1.318, 5.999], [2.229, 5.689, 11.944], [10.554, 1.77, 15.504], [9.243, 1.351, 11.747], [1.65, 5.116, 10.59], [8.426, 7.992, 5.502], [3.592, 2.21, 11.139], [6.569, 6.229, 16.789], [3.906, 7.888, 7.908], [4.632, 7.705, 12.075], [9.047, 0.356, 5.375], [1.273, 0.52, 8.385], [5.052, 3.951, 6.529], [8.095, 9.594, 5.876], [8.754, 8.41, 8.441], [6.213, 6.697, 10.244], [5.21, 7.934, 10.599], [3.145, 2.688, 9.65], [2.573, 0.771, 5.845], [4.541, 2.48, 6.98], [5.128, 10.182, 6.01], [0.443, 8.403, 11.719], [9.369, 1.02, 14.659], [7.583, 9.263, 11.179], [8.014, 0.292, 11.583], [6.776, 5.192, 9.922], [2.745, 1.155, 19.611], [10.424, 6.579, 15.43], [2.718, 4.242, 9.714], [9.028, 6.597, 14.576], [2.347, 10.496, 7.281], [6.07, 4.068, 10.781], [4.578, 6.407, 7.76], [9.446, 3.901, 10.015], [0.335, 4.156, 10.804], [6.092, 9.32, 10.595], [8.895, 2.51, 10.691], [7.896, 7.128, 7.927], [5.435, 1.147, 6.691], [3.135, 2.264, 6.184], [9.962, 4.317, 6.972], [7.979, 0.726, 15.353], [4.354, 2.448, 8.586], [2.32, 7.533, 7.67], [6.473, 6.124, 6.001], [8.878, 5.3, 6.248], [1.109, 0.936, 5.164], [4.083, 8.249, 9.476], [0.96, 6.769, 8.145], [9.624, 3.639, 8.418], [4.681, 8.892, 6.895], [5.628, 5.337, 7.152], [1.848, 1.826, 9.156], [3.78, 10.468, 5.086], [8.588, 8.788, 9.994], [0.392, 5.099, 15.92], [1.024, 9.878, 9.496], [6.61, 6.289, 21.903], [7.865, 2.787, 23.484], [1.434, 6.312, 19.759], [6.571, 2.893, 19.704], [9.333, 6.291, 22.089], [6.611, 2.788, 21.902], [6.573, 1.038, 23.859], [4.017, 4.572, 14.719], [6.571, 8.044, 23.858], [2.606, 4.314, 19.763], [5.363, 9.254, 14.599], [10.596, 4.393, 20.284], [1.318, 4.54, 23.851], [10.449, 8.039, 22.377], [4.942, 2.76, 18.373], [10.64, 8.157, 20.2], [10.722, 9.816, 18.206], [6.719, 9.614, 19.725], [1.355, 3.284, 16.106], [7.867, 9.786, 23.484], [10.73, 1.034, 20.304], [4.085, 2.79, 22.098], [6.613, 9.784, 21.901], [10.447, 4.539, 22.376], [1.319, 1.039, 23.851], [10.255, 7.815, 16.535], [9.335, 9.788, 22.09], [7.979, 7.831, 19.812], [7.987, 9.653, 18.144], [5.197, 8.042, 22.389], [3.247, 4.161, 16.624], [9.014, 8.037, 23.907], [3.759, 4.539, 23.911], [5.453, 8.016, 20.207], [6.571, 4.542, 23.859], [2.788, 10.27, 14.651], [9.012, 4.539, 23.903], [2.61, 9.788, 23.484], [2.316, 1.592, 16.881], [1.317, 8.039, 23.851], [10.132, 10.089, 14.364], [9.163, 1.893, 13.265], [6.807, 6.243, 19.832], [7.937, 4.643, 20.14], [1.318, 2.669, 19.796], [1.361, 6.283, 21.895], [10.932, 3.239, 18.034], [2.611, 6.287, 23.483], [7.866, 6.289, 23.484], [2.588, 8.121, 20.042], [5.365, 9.852, 18.219], [6.017, 1.002, 20.205], [10.448, 1.04, 22.378], [4.083, 9.792, 22.098], [3.758, 1.04, 23.913], [4.083, 6.291, 22.097], [1.358, 2.787, 21.896], [9.014, 1.038, 23.906], [5.199, 1.04, 22.39], [2.77, 9.684, 17.84], [9.525, 8.217, 18.419], [3.923, 0.984, 17.887], [1.512, 9.873, 19.739], [5.199, 4.542, 22.387], [8.021, 2.797, 18.43], [9.287, 4.395, 18.617], [5.358, 4.639, 20.151], [1.36, 9.784, 21.896], [9.331, 2.788, 22.09], [2.612, 2.789, 23.483], [3.757, 8.039, 23.912], [3.996, 4.659, 18.434], [2.53, 7.537, 12.831], [5.927, 7.27, 13.941], [10.308, 6.245, 18.598], [1.161, 10.183, 16.23], [5.674, 2.458, 12.012], [0.971, 7.317, 14.355], [5.245, 3.787, 13.506], [5.46, 6.291, 18.076], [7.834, 5.757, 17.711], [6.72, 9.921, 16.393], [2.47, 1.384, 12.902], [2.4, 3.239, 14.312], [2.792, 6.32, 18.252], [4.899, 0.754, 16.045], [2.459, 9.901, 11.849], [3.861, 6.474, 14.246], [9.652, 8.235, 13.389], [3.997, 8.066, 18.524], [5.872, 5.35, 15.644], [4.585, 1.008, 13.36]]}, "notes_on_the_results": {"known_limit": "Where our DFT code holds a lanthanide's 4f shell in the core, it uses pslibrary's PAW files with an added f projector. That projector was set by agreement with VASP, so a repeat in VASP isn't wholly independent. "}, "run_times": ["melt and quench of 2 cells with the learned potential PET-MAD, 64 runs (164 atoms): 2,358 to 5,002 s each on 4 vCPUs (AMD EPYC, Intel Xeon).", "r²SCAN relaxation in our DFT code, 128 runs (164 atoms): 153 to 1,364 s each on 16 vCPUs (AMD EPYC, Intel Xeon).", "HSE06 single point in our DFT code, 4 runs (164 atoms): 832 to 1,126 s each on 16 vCPUs (AMD EPYC, Intel Xeon)."]}